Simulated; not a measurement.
{"series": "AlN with n Ca on cation sites and n Hf on cation sites, in a cell of 48 formula units, stress-free", "what_changes": "the number n", "about": "These values are gathered from the members' own records, and the series may have further members that aren't given here. A pair of members is compared in the methods that have both. The methods disagree on it if two put it in opposite orders, each by more than any stated margin, and it's otherwise too close to tell if one is within that margin. Signs are counted likewise. A percentage is null where the mean size is within the margin. Agreement between methods doesn't show that they're right.", "quantities": [{"quantity": "the rock salt phase's energy over the wurtzite phase's, in meV per formula unit", "methods_and_checks": ["DFT, from structures that the learned potential PET-MAD proposed. Each semilocal functional has its own relaxations, and any other method is a single point on those of r²SCAN+rVV10. Rock salt's cations are always quasi-random. The nearest checks against measurements follow, for r²SCAN+rVV10. The dopant's share past which rock salt is lower than wurtzite, against where it first appears in films: 33% off on 4 values (mark 25%). This missed our marks. It's 49% against 35 to 40% in AlScN, 37% against 58% in ZnMgO, and 19% against 30% in AlCrN."], "members": [{"member": "n = 0 (Al48N48)", "r²SCAN+rVV10": 300.9, "r²SCAN": 342.2, "PBEsol": 208.7, "LDA": 194.0, "HSE06": 290.4, "RPA@r²SCAN": 313.4}, {"member": "n = 2 (Al44Ca2Hf2N48)", "r²SCAN+rVV10": 294.1, "r²SCAN": 336.7, "PBEsol": 201.0, "LDA": 186.9, "HSE06": 289.0}, {"member": "n = 4 (Al40Ca4Hf4N48)", "r²SCAN+rVV10": 272.4, "r²SCAN": 315.9, "PBEsol": 181.6, "LDA": 167.1, "HSE06": 274.0}, {"member": "n = 6 (Al36Ca6Hf6N48)", "r²SCAN+rVV10": 241.0, "r²SCAN": 285.8, "PBEsol": 155.4, "LDA": 138.9, "HSE06": 248.7}, {"member": "n = 8 (Al32Ca8Hf8N48)", "r²SCAN+rVV10": 216.4, "r²SCAN": 257.1, "PBEsol": 141.3, "LDA": 123.8, "HSE06": 227.6}, {"member": "n = 12 (Al24Ca12Hf12N48)", "r²SCAN+rVV10": 72.1, "r²SCAN": 115.2, "PBEsol": 22.3, "LDA": -0.3, "HSE06": 93.8}], "agreement": {"margin": 2.0, "all methods": {"on_each_member's_sign": {"agree": 5, "disagree": 0, "too_close_to_tell": 1}, "on_each_pair's_order": {"agree": 14, "disagree": 0, "too_close_to_tell": 1}}, "r²SCAN against r²SCAN+rVV10": {"on_each_member's_sign": {"agree": 6, "disagree": 0}, "on_each_pair's_order": {"agree": 15, "disagree": 0}, "mean_difference": 42.7, "mean_absolute_difference_as_percent_of_the_mean_size": 18.3, "mean_absolute_difference_in_changes_between_members_as_percent_of_their_mean_size": 2.0}, "PBEsol against r²SCAN+rVV10": {"on_each_member's_sign": {"agree": 6, "disagree": 0}, "on_each_pair's_order": {"agree": 15, "disagree": 0}, "mean_difference": -81.1, "mean_absolute_difference_as_percent_of_the_mean_size": 34.8, "mean_absolute_difference_in_changes_between_members_as_percent_of_their_mean_size": 19.4}, "LDA against r²SCAN+rVV10": {"on_each_member's_sign": {"agree": 5, "disagree": 0, "too_close_to_tell": 1}, "on_each_pair's_order": {"agree": 15, "disagree": 0}, "mean_difference": -97.8, "mean_absolute_difference_as_percent_of_the_mean_size": 42.0, "mean_absolute_difference_in_changes_between_members_as_percent_of_their_mean_size": 15.6}, "HSE06 against r²SCAN+rVV10": {"on_each_member's_sign": {"agree": 6, "disagree": 0}, "on_each_pair's_order": {"agree": 14, "disagree": 0, "too_close_to_tell": 1}, "mean_difference": 4.43, "mean_absolute_difference_as_percent_of_the_mean_size": 4.1, "mean_absolute_difference_in_changes_between_members_as_percent_of_their_mean_size": 15.3}}}, {"quantity": "the wurtzite phase's gap, in eV", "methods_and_checks": ["DFT, from structures that the learned potential PET-MAD proposed. Each semilocal functional has its own relaxations, and any other method is a single point on those of r²SCAN+rVV10. The gap counts a defect's level. The nearest checks against measurements follow. The HSE06 gap, against AlScN, AlBN, AlYN and ZnMgO films: 12% off on 13 values (mark 10%); the changes are 39% off; 7 of 8 go the right way. This missed our marks."], "members": [{"member": "n = 0 (Al48N48)", "r²SCAN+rVV10": 4.89, "r²SCAN": 4.9, "PBEsol": 4.11, "LDA": 4.42, "HSE06": 5.63, "G₀W₀@r²SCAN": 6.42}, {"member": "n = 2 (Al44Ca2Hf2N48)", "r²SCAN+rVV10": 4.05, "r²SCAN": 4.06, "PBEsol": 3.38, "LDA": 3.58, "HSE06": 4.84}, {"member": "n = 4 (Al40Ca4Hf4N48)", "r²SCAN+rVV10": 2.89, "r²SCAN": 2.91, "PBEsol": 2.48, "LDA": 2.46, "HSE06": 3.71}, {"member": "n = 6 (Al36Ca6Hf6N48)", "r²SCAN+rVV10": 2.11, "r²SCAN": 2.13, "PBEsol": 1.76, "LDA": 1.72, "HSE06": 2.91}, {"member": "n = 8 (Al32Ca8Hf8N48)", "r²SCAN+rVV10": 2.15, "r²SCAN": 2.18, "PBEsol": 1.79, "LDA": 1.74, "HSE06": 2.94}, {"member": "n = 12 (Al24Ca12Hf12N48)", "r²SCAN+rVV10": 1.97, "r²SCAN": 2.03, "PBEsol": 1.63, "LDA": 1.53, "HSE06": 2.7}], "agreement": {"margin": 0.03, "all methods": {"on_each_member's_sign": {"agree": 6, "disagree": 0}, "on_each_pair's_order": {"agree": 14, "disagree": 0, "too_close_to_tell": 1}}, "r²SCAN against r²SCAN+rVV10": {"on_each_member's_sign": {"agree": 6, "disagree": 0}, "on_each_pair's_order": {"agree": 15, "disagree": 0}, "mean_difference": 0.025, "mean_absolute_difference_as_percent_of_the_mean_size": 0.8, "mean_absolute_difference_in_changes_between_members_as_percent_of_their_mean_size": 1.5}, "PBEsol against r²SCAN+rVV10": {"on_each_member's_sign": {"agree": 6, "disagree": 0}, "on_each_pair's_order": {"agree": 14, "disagree": 0, "too_close_to_tell": 1}, "mean_difference": -0.485, "mean_absolute_difference_as_percent_of_the_mean_size": 16.1, "mean_absolute_difference_in_changes_between_members_as_percent_of_their_mean_size": 15.2}, "LDA against r²SCAN+rVV10": {"on_each_member's_sign": {"agree": 6, "disagree": 0}, "on_each_pair's_order": {"agree": 14, "disagree": 0, "too_close_to_tell": 1}, "mean_difference": -0.435, "mean_absolute_difference_as_percent_of_the_mean_size": 14.5, "mean_absolute_difference_in_changes_between_members_as_percent_of_their_mean_size": 2.8}, "HSE06 against r²SCAN+rVV10": {"on_each_member's_sign": {"agree": 6, "disagree": 0}, "on_each_pair's_order": {"agree": 14, "disagree": 0, "too_close_to_tell": 1}, "mean_difference": 0.778, "mean_absolute_difference_as_percent_of_the_mean_size": 25.9, "mean_absolute_difference_in_changes_between_members_as_percent_of_their_mean_size": 3.0}}}, {"quantity": "the barrier to uniform reversal by the layered hexagonal structure, in meV per formula unit", "methods_and_checks": ["DFT, from structures that the learned potential PET-MAD proposed. Each semilocal functional has its own relaxations, and any other method is a single point on those of r²SCAN+rVV10. A barrier is its top over the starting state, so it leaves out the larger climb from any lower structure on the way. Barriers have no measured values. The nearest checks against measurements follow, for r²SCAN+rVV10. The steepest slope of a uniform reversal's energy against its polarisation, in stress-free cells, against alloy films' coercive fields: 4.0 times as large on 9 values (mark 50%). This missed our marks. In clamped AlScN it's 6 times. Films switch by nuclei and moving walls. That slope's relative changes, against those of coercive fields: the changes are 39% off; 12 of 14 go the right way. This met our marks."], "members": [{"member": "n = 0 (Al48N48)", "r²SCAN+rVV10": 226.2, "r²SCAN": 234.8, "PBEsol": 194.5, "LDA": 194.1, "HSE06": 223.6, "RPA@r²SCAN": 243.0}, {"member": "n = 2 (Al44Ca2Hf2N48)", "r²SCAN+rVV10": 202.8, "r²SCAN": 211.8, "PBEsol": 168.2, "LDA": 166.2, "HSE06": 200.3}, {"member": "n = 4 (Al40Ca4Hf4N48)", "r²SCAN+rVV10": 191.1, "r²SCAN": 201.1, "PBEsol": 151.7, "LDA": 148.0, "HSE06": 189.0}, {"member": "n = 6 (Al36Ca6Hf6N48)", "r²SCAN+rVV10": 166.0, "r²SCAN": 176.6, "PBEsol": 128.8, "LDA": 123.7, "HSE06": 164.9}, {"member": "n = 8 (Al32Ca8Hf8N48)", "r²SCAN+rVV10": 161.3, "r²SCAN": 172.2, "PBEsol": 123.0, "LDA": 116.7, "HSE06": 161.2}, {"member": "n = 12 (Al24Ca12Hf12N48)", "r²SCAN+rVV10": 103.3, "r²SCAN": 114.6, "PBEsol": 70.9, "LDA": 61.7, "HSE06": 104.9}], "agreement": {"margin": 2.0, "all methods": {"on_each_member's_sign": {"agree": 6, "disagree": 0}, "on_each_pair's_order": {"agree": 15, "disagree": 0}}, "r²SCAN against r²SCAN+rVV10": {"on_each_member's_sign": {"agree": 6, "disagree": 0}, "on_each_pair's_order": {"agree": 15, "disagree": 0}, "mean_difference": 10.1, "mean_absolute_difference_as_percent_of_the_mean_size": 5.7, "mean_absolute_difference_in_changes_between_members_as_percent_of_their_mean_size": 2.6}, "PBEsol against r²SCAN+rVV10": {"on_each_member's_sign": {"agree": 6, "disagree": 0}, "on_each_pair's_order": {"agree": 15, "disagree": 0}, "mean_difference": -35.6, "mean_absolute_difference_as_percent_of_the_mean_size": 20.3, "mean_absolute_difference_in_changes_between_members_as_percent_of_their_mean_size": 7.7}, "LDA against r²SCAN+rVV10": {"on_each_member's_sign": {"agree": 6, "disagree": 0}, "on_each_pair's_order": {"agree": 15, "disagree": 0}, "mean_difference": -40.1, "mean_absolute_difference_as_percent_of_the_mean_size": 22.9, "mean_absolute_difference_in_changes_between_members_as_percent_of_their_mean_size": 10.8}, "HSE06 against r²SCAN+rVV10": {"on_each_member's_sign": {"agree": 6, "disagree": 0}, "on_each_pair's_order": {"agree": 15, "disagree": 0}, "mean_difference": -1.13, "mean_absolute_difference_as_percent_of_the_mean_size": 1.0, "mean_absolute_difference_in_changes_between_members_as_percent_of_their_mean_size": 3.8}}}, {"quantity": "the barrier on the lowest free path found, in meV per formula unit", "methods_and_checks": ["DFT, from structures that the learned potential PET-MAD proposed. Each semilocal functional has its own relaxations, and any other method is a single point on those of r²SCAN+rVV10. A barrier is its top over the starting state, so it leaves out the larger climb from any lower structure on the way. On a free path the rows of atoms needn't reverse in step, so its barrier depends on the cell's size. The main method is r²SCAN+rVV10. The other methods have only the saddle that is highest in the main one. Barriers have no measured values. The nearest checks against measurements follow, for r²SCAN+rVV10. The steepest slope of a uniform reversal's energy against its polarisation, in stress-free cells, against alloy films' coercive fields: 4.0 times as large on 9 values (mark 50%). This missed our marks. In clamped AlScN it's 6 times. Films switch by nuclei and moving walls. That slope's relative changes, against those of coercive fields: the changes are 39% off; 12 of 14 go the right way. This met our marks."], "members": [{"member": "n = 0 (Al48N48)", "r²SCAN+rVV10": 95.0, "r²SCAN": 91.4, "PBEsol": 92.5, "LDA": 96.0, "HSE06": 92.0}, {"member": "n = 2 (Al44Ca2Hf2N48)", "r²SCAN+rVV10": 79.5, "r²SCAN": 76.3, "PBEsol": 77.7, "LDA": 80.5, "HSE06": 76.5}, {"member": "n = 4 (Al40Ca4Hf4N48)", "r²SCAN+rVV10": 72.8, "r²SCAN": 69.9, "PBEsol": 69.7, "LDA": 72.4, "HSE06": 68.9}, {"member": "n = 6 (Al36Ca6Hf6N48)", "r²SCAN+rVV10": 61.4, "r²SCAN": 59.3, "PBEsol": 57.5, "LDA": 59.5, "HSE06": 58.5}, {"member": "n = 8 (Al32Ca8Hf8N48)", "r²SCAN+rVV10": 39.5, "r²SCAN": 36.7, "PBEsol": 39.0, "LDA": 41.3, "HSE06": 34.6}, {"member": "n = 12 (Al24Ca12Hf12N48)", "r²SCAN+rVV10": 35.6, "r²SCAN": 35.3, "PBEsol": 33.2, "LDA": 31.9, "HSE06": 32.3}], "agreement": {"margin": 2.0, "all methods": {"on_each_member's_sign": {"agree": 6, "disagree": 0}, "on_each_pair's_order": {"agree": 14, "disagree": 0, "too_close_to_tell": 1}}, "r²SCAN against r²SCAN+rVV10": {"on_each_member's_sign": {"agree": 6, "disagree": 0}, "on_each_pair's_order": {"agree": 14, "disagree": 0, "too_close_to_tell": 1}, "mean_difference": -2.48, "mean_absolute_difference_as_percent_of_the_mean_size": 3.9, "mean_absolute_difference_in_changes_between_members_as_percent_of_their_mean_size": 4.6}, "PBEsol against r²SCAN+rVV10": {"on_each_member's_sign": {"agree": 6, "disagree": 0}, "on_each_pair's_order": {"agree": 15, "disagree": 0}, "mean_difference": -2.37, "mean_absolute_difference_as_percent_of_the_mean_size": 3.7, "mean_absolute_difference_in_changes_between_members_as_percent_of_their_mean_size": 4.9}, "LDA against r²SCAN+rVV10": {"on_each_member's_sign": {"agree": 6, "disagree": 0}, "on_each_pair's_order": {"agree": 15, "disagree": 0}, "mean_difference": -0.367, "mean_absolute_difference_as_percent_of_the_mean_size": 2.6, "mean_absolute_difference_in_changes_between_members_as_percent_of_their_mean_size": 8.8}, "HSE06 against r²SCAN+rVV10": {"on_each_member's_sign": {"agree": 6, "disagree": 0}, "on_each_pair's_order": {"agree": 15, "disagree": 0}, "mean_difference": -3.5, "mean_absolute_difference_as_percent_of_the_mean_size": 5.5, "mean_absolute_difference_in_changes_between_members_as_percent_of_their_mean_size": 3.0}}}, {"quantity": "the polarisation that reverses by the layered hexagonal structure, in μC/cm²", "methods_and_checks": ["DFT, from structures that the learned potential PET-MAD proposed. Each semilocal functional has its own relaxations, and any other method is a single point on those of r²SCAN+rVV10. The nearest checks against measurements follow, for r²SCAN+rVV10. The polarisation, against the remanent one of AlScN, AlBN, AlYN, AlGdN, GaScN and ZnMgO films: 7% off on 15 values (mark 10%); the changes are 37% off; 6 of 6 go the right way. This met our marks."], "members": [{"member": "n = 0 (Al48N48)", "r²SCAN+rVV10": 135.0, "r²SCAN": 134.7, "PBEsol": 133.8, "LDA": 136.0}, {"member": "n = 2 (Al44Ca2Hf2N48)", "r²SCAN+rVV10": 128.6, "r²SCAN": 128.5, "PBEsol": 127.5, "LDA": 129.5}, {"member": "n = 4 (Al40Ca4Hf4N48)", "r²SCAN+rVV10": 122.4, "r²SCAN": 122.3, "PBEsol": 121.3, "LDA": 122.9}, {"member": "n = 6 (Al36Ca6Hf6N48)", "r²SCAN+rVV10": 116.2, "r²SCAN": 116.3, "PBEsol": 115.1, "LDA": 116.3}, {"member": "n = 8 (Al32Ca8Hf8N48)", "r²SCAN+rVV10": 112.2, "r²SCAN": 112.3, "PBEsol": 111.1, "LDA": 112.1}, {"member": "n = 12 (Al24Ca12Hf12N48)", "r²SCAN+rVV10": 94.7, "r²SCAN": 95.9, "PBEsol": 93.2, "LDA": 92.1}], "agreement": {"margin": 0.3, "all methods": {"on_each_member's_sign": {"agree": 6, "disagree": 0}, "on_each_pair's_order": {"agree": 15, "disagree": 0}}, "r²SCAN against r²SCAN+rVV10": {"on_each_member's_sign": {"agree": 6, "disagree": 0}, "on_each_pair's_order": {"agree": 15, "disagree": 0}, "mean_difference": 0.15, "mean_absolute_difference_as_percent_of_the_mean_size": 0.3, "mean_absolute_difference_in_changes_between_members_as_percent_of_their_mean_size": 3.2}, "PBEsol against r²SCAN+rVV10": {"on_each_member's_sign": {"agree": 6, "disagree": 0}, "on_each_pair's_order": {"agree": 15, "disagree": 0}, "mean_difference": -1.18, "mean_absolute_difference_as_percent_of_the_mean_size": 1.0, "mean_absolute_difference_in_changes_between_members_as_percent_of_their_mean_size": 0.9}, "LDA against r²SCAN+rVV10": {"on_each_member's_sign": {"agree": 6, "disagree": 0}, "on_each_pair's_order": {"agree": 15, "disagree": 0}, "mean_difference": -0.0333, "mean_absolute_difference_as_percent_of_the_mean_size": 0.7, "mean_absolute_difference_in_changes_between_members_as_percent_of_their_mean_size": 8.3}}}]}